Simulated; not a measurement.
{"material": "VB₂ on ZnSe(001)", "family": "metallic compounds on III–V and II–VI semiconductors", "design": {"semiconductor": "ZnSe", "face": "(001)", "contact": "VB2"}, "name": "VB₂ on ZnSe(001)", "semiconductor": "ZnSe", "semiconductor_face": "(001)", "contact": "VB2", "contact_structure": "relaxed from COD 2107290", "contact_space_group": "P6/mmm", "spin": "none, so any magnetic order is left out", "terminating_element": null, "segregated_element": null, "method": "Periodic cells of alternating semiconductor and contact, each with two interfaces and its own orientation of the contact, which takes the strain. The learned potential PET-MAD chose each cell's endings and arrangement. Our DFT code then relaxed all but the semiconductor's middle in r²SCAN (PAW, 480 eV). A barrier joins r²SCAN's Fermi level to the bulk's HSE06 band edges through the electrostatic potential in that middle, with spin–orbit coupling in the valence edge. It and the interface energy are means of the cell's two interfaces. The interface energy is against the bulk semiconductor and the strained contact, whose strain energy is the learned potential's, at the chemical potentials given, and against the pure element for any added atoms. A relaxation has settled once its forces are under 0.12 eV/Å and the next step promises under 0.03 eV, or once they are under 0.35 eV/Å and two steps have gained under 0.03 eV.", "check_against_measurements": {"summary": "This method failed its comparison with measurements on such contacts. Against 47 published barriers of cleanly laid contacts on III–V crystals, nearly all pure metals and two on an antimony-covered face, it was 0.30 eV off (root mean square), and 0.19 eV too low on average. The difference between two contacts on one crystal was 0.22 eV off, which is worse than the 0.17 eV of predicting none, though the difference between two semiconductors under one metal did beat that. These compounds, the ordered alloys and interface energies are unchecked. So these values are this method's, and aren't known to be a real contact's.", "properties": {}}, "notes": ["every interface is clean and at 0 K; the search lets the outer 3 to 4 Å of each crystal mix, which for a reactive metal can take up most or all of the contact, as that may be only 11 Å thick", "the search is short and can miss the lowest arrangement, and the barriers have no image lowering or band bending", "the k-mesh is shifted to leave out the zone's centre, so states at a band's very edge aren't sampled; a negative barrier means that the Fermi level lies in the band, and its size is rough", "VASP supplied the band edges' small steps from the k-mesh to the true extrema, and the spin–orbit shift", "the comparison with measurements above has no II–VI crystal; in a separate one, electron barriers on ZnS, ZnTe and CdTe were nearly 0.4 eV too low"], "caution": "Some of these results are doubtful; see the notes after them.", "electron_barrier_eV": 1.1, "hole_barrier_eV": 1.19, "hse06_band_gap_eV": 2.29, "interface_energy_J_per_m2": 1.8, "values_are": "means over the cells", "cells_without_a_result": 0, "barrier_standard_error_eV": 0.21, "barrier_standard_error_is": "from the difference between a cell's two interfaces", "chemical_potentials_against_the_elements_eV": {"Zn": -0.85, "Se": -0.85, "V": -1.16, "B": -0.58}, "cells": [{"contact_face": "(10-10)", "contact_strains_percent": [0.0, -0.9], "area_angstrom2": 80.3, "formula": "B90Se47V54Zn40", "electron_barrier_eV": 0.99, "hole_barrier_eV": 1.3, "interface_energy_J_per_m2": 1.94, "rough_electron_barriers_at_the_semiconductors_upper_and_lower_faces_from_the_field_in_its_middle_eV": [0.39, 1.59], "k_mesh": [4, 4, 1], "largest_force_eV_per_angstrom": 0.065, "relaxation_settled": true, "thickest_mixed_layer_angstrom": 0.0, "contact_atoms": 144, "contact_atoms_over_3.6_angstrom_from_the_semiconductors": 102, "structure_from_the_learned_potential": {"lattice_angstrom": [[4.007, 8.015, 0.0], [-8.015, 4.007, 0.0], [-1.743, -0.16, 39.37]], "species": ["V", "V", "V", "V", "V", "V", "V", "V", "V", "B", "B", "B", "B", "B", "B", "B", "B", "B", "B", "B", "B", "B", "B", "B", "B", "B", "B", "V", "V", "V", "V", "V", "V", "V", "V", "V", "Se", "Se", "Se", "Zn", "Se", "Se", "Se", "Zn", "Zn", "Zn", "Zn", "Se", "Se", "Se", "Se", "Se", "Zn", "Zn", "Zn", "Zn", "Zn", "Se", "Se", "Se", "Se", "Se", "Zn", "Zn", "Zn", "Zn", "Zn", "Se", "Se", "Se", "Se", "Se", "Zn", "Zn", "Zn", "Zn", "Zn", "Se", "Se", "Se", "Se", "Se", "Zn", "Zn", "Zn", "Zn", "Zn", "Se", "Se", "Se", "Se", "Se", "Zn", "Zn", "Zn", "Zn", "Zn", "Se", "Se", "Se", "Se", "Se", "Zn", "Zn", "Zn", "Zn", "Zn", "Se", "Se", "Se", "Se", "Se", "Zn", "Zn", "Zn", "Zn", "Zn", "Se", "Se", "Se", "Se", "Se", "Se", "V", "V", "V", "V", "V", "V", "V", "V", "V", "B", "B", "B", "B", "B", "B", "B", "B", "B", "B", "B", "B", "B", "B", "B", "B", "B", "B", "V", "V", "V", "V", "V", "V", "V", "V", "V", "B", "B", "B", "B", "B", "B", "B", "B", "B", "B", "B", "B", "B", "B", "B", "B", "B", "B", "V", "V", "V", "V", "V", "V", "V", "V", "V", "B", "B", "B", "B", "B", "B", "B", "B", "B", "B", "B", "B", "B", "B", "B", "B", "B", "B", "V", "V", "V", "V", "V", "V", "V", "V", "V", "B", "B", "B", "B", "B", "B", "B", "B", "B", "B", "B", "B", "B", "B", "B", "B", "B", "B"], "cartesian_positions_angstrom": [[-4.931, 6.844, -15.811], [1.739, 6.834, -15.81], [-6.272, 4.176, -15.801], [0.404, 4.174, -15.802], [-0.929, 1.5, -15.801], [-3.609, 2.831, -15.8], [-0.934, 8.173, -15.8], [-2.267, 5.512, -15.791], [-3.604, 9.509, -15.786], [1.086, 8.841, -14.934], [1.07, 2.161, -14.911], [-4.263, 4.83, -14.91], [-0.267, 6.171, -14.913], [3.747, 7.508, -14.905], [2.425, 4.842, -14.91], [-1.616, 10.182, -14.904], [-1.614, 3.503, -14.892], [-2.928, 7.523, -14.891], [1.734, 3.509, -14.087], [-3.582, 6.172, -14.084], [0.419, 7.528, -14.042], [-7.59, 4.826, -14.022], [-2.28, 2.156, -14.026], [-4.964, 3.504, -14.027], [3.055, 6.19, -14.012], [-0.947, 4.826, -14.0], [-2.244, 8.842, -13.969], [-0.246, 9.526, -13.372], [2.427, 8.213, -13.332], [1.041, 5.518, -13.344], [-2.957, 10.838, -13.3], [-5.566, 5.536, -13.314], [-1.55, 6.827, -13.303], [-0.292, 2.798, -13.292], [-2.989, 4.123, -13.267], [-4.268, 8.183, -13.247], [1.633, 3.497, -11.864], [-3.502, 6.108, -11.734], [-0.743, 1.308, -11.302], [-1.368, 4.361, -11.109], [0.017, 6.428, -11.239], [-3.862, 9.772, -11.19], [-4.079, 2.448, -11.187], [-6.407, 4.407, -11.037], [2.079, 6.021, -9.72], [-2.025, 9.834, -9.512], [-2.291, 1.895, -9.532], [-1.941, 4.065, -8.608], [-6.072, 4.047, -8.566], [-5.981, 7.92, -8.575], [-1.973, 7.752, -8.48], [1.939, 7.93, -8.258], [-3.99, 4.078, -7.191], [0.088, 4.021, -7.163], [-3.999, 8.02, -7.151], [-7.988, 4.026, -7.008], [-0.155, 7.985, -6.944], [-0.002, 10.082, -5.692], [-4.014, 6.012, -5.686], [-3.994, 10.003, -5.656], [0.003, 2.043, -5.664], [-0.008, 5.953, -5.62], [2.004, 6.011, -4.25], [-2.004, 2.004, -4.25], [-2.004, 6.011, -4.25], [-2.004, 10.018, -4.25], [-6.011, 6.011, -4.25], [2.004, 8.014, -2.834], [-2.004, 4.007, -2.834], [-2.004, 8.014, -2.834], [-6.011, 4.007, -2.834], [-6.011, 8.014, -2.834], [-4.007, 8.014, -1.417], [0.0, 0.0, -1.417], [0.0, 4.007, -1.417], [0.0, 8.014, -1.417], [-4.007, 4.007, -1.417], [-4.007, 10.018, 0.0], [0.0, 2.004, 0.0], [0.0, 6.011, 0.0], [0.0, 10.018, 0.0], [-4.007, 6.011, 0.0], [-2.004, 6.011, 1.417], [-2.004, 10.018, 1.417], [-6.011, 6.011, 1.417], [2.004, 6.011, 1.417], [-2.004, 2.004, 1.417], [-2.004, 8.014, 2.834], [-6.011, 4.007, 2.834], [-6.011, 8.014, 2.834], [2.004, 8.014, 2.834], [-2.004, 4.007, 2.834], [0.0, 4.007, 4.25], [0.0, 8.014, 4.25], [-4.007, 4.007, 4.25], [-4.007, 8.014, 4.25], [0.0, 0.0, 4.25], [-0.026, 6.02, 5.684], [-0.002, 10.018, 5.711], [-3.986, 6.002, 5.684], [-3.994, 10.004, 5.674], [-0.018, 2.017, 5.673], [-6.012, 5.993, 7.03], [2.001, 6.029, 7.032], [-2.013, 9.932, 7.108], [-1.998, 2.085, 7.108], [-2.005, 6.01, 7.123], [1.999, 4.006, 8.416], [-6.064, 3.967, 8.452], [2.052, 8.054, 8.456], [-2.026, 4.064, 8.638], [-1.988, 7.954, 8.641], [-8.014, 4.002, 9.912], [-4.151, 4.057, 9.962], [0.059, 4.117, 9.936], [0.138, 7.96, 9.965], [-4.077, 7.901, 9.937], [1.089, 5.96, 11.204], [-5.1, 6.055, 11.206], [-0.002, 10.017, 11.262], [-3.491, 10.083, 11.602], [-0.522, 1.949, 11.605], [-2.007, 6.013, 11.89], [-1.405, 10.578, 13.291], [-2.602, 1.446, 13.292], [2.682, 5.428, 13.305], [-6.689, 6.595, 13.305], [-0.02, 6.604, 13.349], [-3.989, 5.42, 13.35], [-0.001, 0.0, 13.358], [-1.337, 3.982, 13.406], [-2.671, 8.037, 13.408], [1.994, 7.378, 14.01], [-6.005, 4.646, 14.011], [-3.362, 3.364, 14.022], [-0.649, 8.661, 14.023], [-4.695, 7.377, 14.032], [0.685, 4.647, 14.033], [-3.348, 10.018, 14.16], [-0.659, 2.005, 14.161], [-2.004, 6.011, 14.168], [-4.009, 2.005, 14.907], [1.339, 6.015, 14.925], [-5.348, 6.009, 14.926], [-6.681, 3.351, 14.951], [2.672, 8.672, 14.951], [-4.025, 8.678, 14.958], [0.016, 3.346, 14.958], [-1.332, 7.362, 14.96], [-2.676, 4.661, 14.961], [0.671, 8.021, 15.809], [-4.682, 4.003, 15.81], [2.002, 4.008, 15.818], [3.334, 6.684, 15.836], [-7.345, 5.34, 15.837], [-2.006, 2.671, 15.838], [-2.005, 9.353, 15.839], [-3.345, 6.682, 15.844], [-0.665, 5.342, 15.844], [-5.346, 6.011, 16.677], [-2.676, 4.673, 16.696], [0.003, 3.343, 16.698], [-6.678, 3.345, 16.693], [-4.008, 2.005, 16.669], [-1.339, 0.666, 16.693], [-4.013, 8.682, 16.698], [-1.334, 7.352, 16.696], [1.336, 6.014, 16.676], [-6.008, 4.677, 17.55], [-3.348, 3.338, 17.546], [-0.669, 2.004, 17.549], [-3.342, 10.021, 17.549], [-0.663, 8.688, 17.546], [1.997, 7.348, 17.549], [-4.682, 7.346, 17.551], [-2.006, 6.013, 17.552], [0.672, 4.679, 17.55], [-5.344, 2.674, 18.414], [-2.674, 1.337, 18.414], [-0.002, 0.002, 18.417], [-2.673, 8.017, 18.419], [0.0, 6.682, 18.413], [2.669, 5.345, 18.413], [-4.011, 5.343, 18.415], [-1.338, 4.008, 18.419], [1.335, 2.674, 18.414], [-6.012, 4.678, 19.274], [-3.342, 3.34, 19.271], [-0.669, 2.006, 19.274], [-3.341, 10.02, 19.274], [-0.668, 8.686, 19.271], [2.002, 7.348, 19.272], [-4.677, 7.348, 19.274], [-2.005, 6.012, 19.275], [0.667, 4.679, 19.274], [-6.68, 3.342, 20.132], [-4.009, 2.007, 20.131], [-1.338, 0.671, 20.132], [-4.01, 8.685, 20.133], [-1.337, 7.35, 20.13], [1.335, 6.014, 20.133], [-5.344, 6.014, 20.134], [-2.675, 4.677, 20.132], [-0.001, 3.342, 20.132], [-2.006, 9.353, 20.989], [0.667, 8.017, 20.985], [3.338, 6.681, 20.992], [-3.342, 6.681, 20.992], [-0.67, 5.345, 20.991], [2.003, 4.01, 20.992], [-4.677, 4.01, 20.988], [-2.006, 2.674, 20.988], [0.667, 1.338, 20.992], [-6.682, 3.34, 21.857], [-4.008, 2.009, 21.855], [-1.338, 0.67, 21.856], [-4.01, 8.686, 21.858], [-1.339, 7.348, 21.853], [1.337, 6.013, 21.857], [-5.342, 6.014, 21.859], [-2.676, 4.675, 21.857], [-0.003, 3.343, 21.855], [-3.347, 10.02, 22.72], [-0.668, 8.683, 22.705], [2.003, 7.349, 22.718], [-4.677, 7.354, 22.724], [-2.007, 6.013, 22.714], [0.67, 4.677, 22.716], [-6.012, 4.676, 22.716], [-3.344, 3.342, 22.726], [-0.67, 2.008, 22.716]]}, "structure_relaxed_in_r2scan": {"lattice_angstrom": [[4.007, 8.015, 0.0], [-8.015, 4.007, 0.0], [-1.746, -0.159, 39.393]], "species": ["V", "V", "V", "V", "V", "V", "V", "V", "V", "B", "B", "B", "B", "B", "B", "B", "B", "B", "B", "B", "B", "B", "B", "B", "B", "B", "B", "V", "V", "V", "V", "V", "V", "V", "V", "V", "Se", "Se", "Se", "Zn", "Se", "Se", "Se", "Zn", "Zn", "Zn", "Zn", "Se", "Se", "Se", "Se", "Se", "Zn", "Zn", "Zn", "Zn", "Zn", "Se", "Se", "Se", "Se", "Se", "Zn", "Zn", "Zn", "Zn", "Zn", "Se", "Se", "Se", "Se", "Se", "Zn", "Zn", "Zn", "Zn", "Zn", "Se", "Se", "Se", "Se", "Se", "Zn", "Zn", "Zn", "Zn", "Zn", "Se", "Se", "Se", "Se", "Se", "Zn", "Zn", "Zn", "Zn", "Zn", "Se", "Se", "Se", "Se", "Se", "Zn", "Zn", "Zn", "Zn", "Zn", "Se", "Se", "Se", "Se", "Se", "Zn", "Zn", "Zn", "Zn", "Zn", "Se", "Se", "Se", "Se", "Se", "Se", "V", "V", "V", "V", "V", "V", "V", "V", "V", "B", "B", "B", "B", "B", "B", "B", "B", "B", "B", "B", "B", "B", "B", "B", "B", "B", "B", "V", "V", "V", "V", "V", "V", "V", "V", "V", "B", "B", "B", "B", "B", "B", "B", "B", "B", "B", "B", "B", "B", "B", "B", "B", "B", "B", "V", "V", "V", "V", "V", "V", "V", "V", "V", "B", "B", "B", "B", "B", "B", "B", "B", "B", "B", "B", "B", "B", "B", "B", "B", "B", "B", "V", "V", "V", "V", "V", "V", "V", "V", "V", "B", "B", "B", "B", "B", "B", "B", "B", "B", "B", "B", "B", "B", "B", "B", "B", "B", "B"], "cartesian_positions_angstrom": [[-4.933, 6.84, -15.819], [1.744, 6.834, -15.827], [-6.271, 4.17, -15.802], [0.408, 4.17, -15.808], [-0.925, 1.501, -15.797], [-3.6, 2.828, -15.8], [-0.933, 8.175, -15.815], [-2.263, 5.506, -15.8], [-3.599, 9.508, -15.779], [1.087, 8.84, -14.94], [1.072, 2.156, -14.923], [-4.262, 4.827, -14.919], [-0.262, 6.174, -14.929], [3.74, 7.51, -14.899], [2.425, 4.841, -14.925], [-1.597, 10.172, -14.896], [-1.609, 3.5, -14.92], [-2.926, 7.52, -14.903], [1.742, 3.504, -14.093], [-3.588, 6.174, -14.078], [0.423, 7.533, -14.04], [-7.579, 4.815, -14.017], [-2.282, 2.152, -14.035], [-4.967, 3.505, -14.024], [3.038, 6.194, -14.012], [-0.943, 4.825, -14.024], [-2.226, 8.829, -13.986], [-0.232, 9.509, -13.345], [2.416, 8.217, -13.327], [1.041, 5.525, -13.359], [-2.95, 10.837, -13.286], [-5.573, 5.528, -13.323], [-1.539, 6.835, -13.316], [-0.299, 2.809, -13.321], [-2.968, 4.115, -13.295], [-4.265, 8.188, -13.262], [1.639, 3.507, -11.884], [-3.494, 6.08, -11.762], [-0.754, 1.34, -11.294], [-1.334, 4.389, -11.114], [0.038, 6.473, -11.232], [-3.847, 9.81, -11.181], [-4.071, 2.48, -11.202], [-6.435, 4.406, -11.032], [2.091, 6.012, -9.709], [-2.038, 9.821, -9.494], [-2.299, 1.887, -9.522], [-1.94, 4.07, -8.612], [-6.061, 4.05, -8.564], [-5.975, 7.913, -8.569], [-1.979, 7.737, -8.465], [1.932, 7.922, -8.243], [-3.986, 4.076, -7.184], [0.088, 4.019, -7.168], [-4.001, 8.021, -7.143], [-7.978, 4.025, -7.008], [-0.163, 7.985, -6.933], [-0.003, 10.084, -5.68], [-4.013, 6.012, -5.671], [-3.996, 10.003, -5.647], [0.006, 2.043, -5.658], [-0.007, 5.947, -5.611], [2.004, 6.011, -4.25], [-2.004, 2.004, -4.25], [-2.004, 6.011, -4.25], [-2.004, 10.018, -4.25], [-6.011, 6.011, -4.25], [2.004, 8.014, -2.834], [-2.004, 4.007, -2.834], [-2.004, 8.014, -2.834], [-6.011, 4.007, -2.834], [-6.011, 8.014, -2.834], [-4.007, 8.014, -1.417], [0.0, 0.0, -1.417], [0.0, 4.007, -1.417], [0.0, 8.014, -1.417], [-4.007, 4.007, -1.417], [-4.007, 10.018, 0.0], [0.0, 2.004, 0.0], [0.0, 6.011, 0.0], [0.0, 10.018, 0.0], [-4.007, 6.011, 0.0], [-2.004, 6.011, 1.417], [-2.004, 10.018, 1.417], [-6.011, 6.011, 1.417], [2.004, 6.011, 1.417], [-2.004, 2.004, 1.417], [-2.004, 8.014, 2.834], [-6.011, 4.007, 2.834], [-6.011, 8.014, 2.834], [2.004, 8.014, 2.834], [-2.004, 4.007, 2.834], [0.0, 4.007, 4.25], [0.0, 8.014, 4.25], [-4.007, 4.007, 4.25], [-4.007, 8.014, 4.25], [0.0, 0.0, 4.25], [-0.022, 6.02, 5.675], [-0.001, 10.018, 5.7], [-3.987, 6.002, 5.675], [-3.992, 10.006, 5.663], [-0.018, 2.016, 5.663], [-6.016, 5.984, 7.028], [2.006, 6.038, 7.028], [-2.013, 9.934, 7.101], [-1.997, 2.087, 7.101], [-2.005, 6.011, 7.112], [2.002, 4.007, 8.391], [-6.067, 3.962, 8.445], [2.057, 8.06, 8.446], [-2.025, 4.063, 8.616], [-1.986, 7.958, 8.617], [-8.016, 4.006, 9.934], [-4.135, 4.057, 9.946], [0.058, 4.171, 9.913], [0.125, 7.965, 9.947], [-4.07, 7.85, 9.911], [1.101, 5.982, 11.178], [-5.111, 6.04, 11.178], [-0.002, 10.019, 11.242], [-3.473, 10.062, 11.632], [-0.537, 1.96, 11.632], [-2.005, 6.012, 11.907], [-1.396, 10.599, 13.293], [-2.613, 1.428, 13.291], [2.671, 5.417, 13.319], [-6.68, 6.608, 13.318], [-0.009, 6.615, 13.353], [-4.001, 5.409, 13.354], [-0.001, 0.001, 13.35], [-1.338, 3.998, 13.396], [-2.673, 8.028, 13.395], [2.002, 7.386, 14.011], [-6.011, 4.64, 14.012], [-3.357, 3.373, 14.017], [-0.654, 8.652, 14.017], [-4.692, 7.38, 14.028], [0.682, 4.646, 14.028], [-3.35, 10.021, 14.152], [-0.66, 2.005, 14.151], [-2.005, 6.013, 14.161], [-4.009, 2.006, 14.906], [1.334, 6.018, 14.929], [-5.344, 6.008, 14.929], [-6.687, 3.351, 14.96], [2.677, 8.674, 14.959], [-4.019, 8.678, 14.96], [0.01, 3.347, 14.96], [-1.337, 7.36, 14.967], [-2.673, 4.666, 14.967], [0.67, 8.019, 15.808], [-4.679, 4.007, 15.81], [2.002, 4.009, 15.818], [3.328, 6.685, 15.835], [-7.337, 5.342, 15.836], [-2.01, 2.678, 15.833], [-2.0, 9.349, 15.831], [-3.347, 6.682, 15.844], [-0.664, 5.342, 15.844], [-5.347, 6.012, 16.676], [-2.673, 4.675, 16.696], [0.001, 3.344, 16.694], [-6.681, 3.344, 16.693], [-4.009, 2.006, 16.665], [-1.336, 0.668, 16.693], [-4.01, 8.682, 16.695], [-1.337, 7.351, 16.697], [1.337, 6.014, 16.676], [-6.01, 4.679, 17.554], [-3.344, 3.336, 17.549], [-0.668, 2.005, 17.554], [-3.342, 10.02, 17.555], [-0.666, 8.69, 17.55], [2.0, 7.348, 17.554], [-4.679, 7.346, 17.554], [-2.006, 6.013, 17.559], [0.669, 4.68, 17.553], [-5.343, 2.675, 18.416], [-2.673, 1.337, 18.415], [-0.002, 0.001, 18.424], [-2.673, 8.019, 18.422], [-0.001, 6.684, 18.416], [2.672, 5.347, 18.42], [-4.011, 5.341, 18.417], [-1.338, 4.006, 18.421], [1.334, 2.673, 18.42], [-6.014, 4.678, 19.277], [-3.342, 3.34, 19.272], [-0.669, 2.005, 19.277], [-3.34, 10.02, 19.277], [-0.669, 8.686, 19.274], [2.001, 7.348, 19.275], [-4.677, 7.348, 19.277], [-2.006, 6.012, 19.278], [0.667, 4.679, 19.276], [-6.679, 3.341, 20.146], [-4.009, 2.005, 20.142], [-1.34, 0.67, 20.145], [-4.01, 8.685, 20.146], [-1.336, 7.35, 20.141], [1.337, 6.012, 20.146], [-5.344, 6.013, 20.145], [-2.674, 4.676, 20.142], [-0.001, 3.342, 20.142], [-2.007, 9.354, 20.999], [0.669, 8.016, 20.997], [3.339, 6.684, 21.004], [-3.343, 6.682, 21.005], [-0.666, 5.345, 21.004], [2.003, 4.009, 21.004], [-4.68, 4.01, 20.998], [-2.005, 2.673, 20.998], [0.666, 1.337, 21.002], [-6.679, 3.34, 21.871], [-4.007, 2.007, 21.862], [-1.34, 0.67, 21.869], [-4.014, 8.686, 21.872], [-1.338, 7.348, 21.861], [1.34, 6.012, 21.87], [-5.345, 6.014, 21.869], [-2.677, 4.677, 21.865], [-0.0, 3.341, 21.864], [-3.344, 10.018, 22.742], [-0.669, 8.684, 22.721], [2.003, 7.348, 22.74], [-4.68, 7.355, 22.74], [-2.008, 6.012, 22.729], [0.674, 4.678, 22.73], [-6.014, 4.675, 22.733], [-3.346, 3.341, 22.73], [-0.669, 2.003, 22.73]]}}, {"contact_face": "(10-11)", "contact_strains_percent": [0.9, 0.7], "area_angstrom2": 96.3, "formula": "B111Se54V56Zn47", "electron_barrier_eV": 1.17, "hole_barrier_eV": 1.12, "interface_energy_J_per_m2": 2.06, "rough_electron_barriers_at_the_semiconductors_upper_and_lower_faces_from_the_field_in_its_middle_eV": [1.11, 1.23], "k_mesh": [4, 2, 1], "largest_force_eV_per_angstrom": 0.071, "relaxation_settled": true, "thickest_mixed_layer_angstrom": 0.0, "contact_atoms": 167, "contact_atoms_over_3.6_angstrom_from_the_semiconductors": 120, "structure_from_the_learned_potential": {"lattice_angstrom": [[8.015, 0.0, 0.0], [0.0, 12.022, 0.0], [-1.07, -4.932, 38.525]], "species": ["B", "B", "B", "B", "B", "B", "B", "B", "V", "V", "V", "V", "V", "V", "V", "V", "B", "B", "B", "B", "B", "B", "B", "B", "B", "B", "B", "B", "B", "B", "B", "B", "V", "V", "V", "V", "V", "V", "V", "V", "B", "B", "B", "B", "B", "B", "B", "Se", "Se", "Se", "Se", "Se", "Se", "Zn", "Zn", "Zn", "Zn", "Zn", "Se", "Se", "Se", "Se", "Se", "Se", "Zn", "Zn", "Zn", "Zn", "Zn", "Zn", "Se", "Se", "Se", "Se", "Se", "Se", "Zn", "Zn", "Zn", "Zn", "Zn", "Zn", "Se", "Se", "Se", "Se", "Se", "Se", "Zn", "Zn", "Zn", "Zn", "Zn", "Zn", "Se", "Se", "Se", "Se", "Se", "Se", "Zn", "Zn", "Zn", "Zn", "Zn", "Zn", "Se", "Se", "Se", "Se", "Se", "Se", "Zn", "Zn", "Zn", "Zn", "Zn", "Zn", "Se", "Se", "Se", "Se", "Se", "Se", "Zn", "Zn", "Zn", "Zn", "Zn", "Zn", "Se", "Se", "Se", "Se", "Se", "Se", "Zn", "Zn", "Zn", "Zn", "Zn", "Se", "Zn", "Se", "Se", "Se", "Se", "Se", "B", "B", "B", "B", "B", "B", "B", "B", "V", "V", "V", "V", "V", "V", "V", "V", "B", "B", "B", "B", "B", "B", "B", "B", "B", "B", "B", "B", "B", "B", "B", "B", "V", "V", "V", "V", "V", "V", "V", "V", "B", "B", "B", "B", "B", "B", "B", "B", "B", "B", "B", "B", "B", "B", "B", "B", "V", "V", "V", "V", "V", "V", "V", "V", "B", "B", "B", "B", "B", "B", "B", "B", "B", "B", "B", "B", "B", "B", "B", "B", "V", "V", "V", "V", "V", "V", "V", "V", "B", "B", "B", "B", "B", "B", "B", "B", "B", "B", "B", "B", "B", "B", "B", "B", "V", "V", "V", "V", "V", "V", "V", "V", "B", "B", "B", "B", "B", "B", "B", "B"], "cartesian_positions_angstrom": [[3.591, 10.535, -15.662], [7.606, 3.017, -15.661], [3.593, 1.511, -15.66], [7.605, 9.027, -15.654], [7.605, 6.022, -15.651], [7.61, 12.034, -15.62], [3.601, 7.529, -15.61], [3.606, 4.52, -15.606], [1.315, 4.518, -15.363], [1.311, 7.527, -15.358], [5.315, 12.034, -15.359], [5.312, 9.03, -15.341], [1.303, 10.536, -15.333], [5.317, 3.019, -15.325], [1.303, 1.51, -15.332], [5.322, 6.024, -15.238], [3.027, 9.043, -14.99], [3.008, 12.033, -14.997], [3.035, 3.005, -14.99], [7.028, 4.528, -14.987], [7.04, 10.523, -14.982], [7.042, 1.523, -14.984], [7.033, 7.512, -14.977], [3.069, 6.025, -14.929], [5.934, 7.556, -13.646], [5.958, 4.499, -13.624], [1.931, 3.027, -13.623], [5.942, 1.504, -13.608], [1.93, 9.018, -13.602], [5.936, 10.546, -13.595], [1.925, 6.018, -13.589], [1.97, 12.035, -13.543], [7.671, 3.048, -13.491], [7.645, 9.008, -13.482], [3.671, 1.497, -13.484], [3.678, 10.557, -13.481], [7.757, 6.01, -13.45], [7.647, 12.035, -13.377], [3.63, 7.586, -13.356], [3.615, 4.461, -13.348], [1.344, 7.53, -13.113], [1.323, 4.506, -13.121], [5.327, 12.04, -13.098], [5.419, 9.02, -13.019], [1.421, 10.524, -12.99], [1.43, 1.524, -12.965], [5.45, 3.031, -12.952], [0.121, 1.736, -11.415], [4.155, 2.769, -11.415], [3.939, 6.031, -11.378], [0.113, 10.313, -11.385], [4.096, 9.424, -11.306], [7.85, 6.424, -11.051], [1.94, 5.999, -9.956], [1.989, 2.049, -9.823], [2.016, 9.953, -9.813], [5.879, 5.894, -9.792], [5.856, 10.0, -9.602], [6.032, 0.126, -8.677], [5.984, 3.856, -8.58], [2.115, -0.001, -8.537], [1.985, 4.034, -8.485], [1.998, 7.982, -8.432], [5.973, 7.946, -8.389], [7.961, 12.021, -7.179], [7.893, 4.007, -7.12], [4.092, 4.001, -7.118], [4.172, 12.045, -7.112], [8.0, 8.008, -7.005], [3.988, 8.032, -6.976], [4.009, 2.004, -5.674], [3.997, 5.988, -5.655], [4.008, 10.066, -5.654], [0.001, 1.984, -5.704], [0.002, 5.985, -5.654], [0.004, 10.05, -5.684], [6.011, 10.018, -4.25], [6.011, 2.004, -4.25], [6.011, 6.011, -4.25], [2.004, 10.018, -4.25], [2.004, 2.004, -4.25], [2.004, 6.011, -4.25], [6.011, 12.022, -2.834], [6.011, 4.007, -2.834], [6.011, 8.014, -2.834], [2.004, 12.022, -2.834], [2.004, 4.007, -2.834], [2.004, 8.014, -2.834], [0.0, 8.014, -1.417], [0.0, 0.0, -1.417], [0.0, 4.007, -1.417], [4.007, 8.014, -1.417], [4.007, 0.0, -1.417], [4.007, 4.007, -1.417], [0.0, 10.018, 0.0], [0.0, 2.004, 0.0], [0.0, 6.011, 0.0], [4.007, 10.018, 0.0], [4.007, 2.004, 0.0], [4.007, 6.011, 0.0], [2.004, 6.011, 1.417], [2.004, 10.018, 1.417], [2.004, 2.004, 1.417], [6.011, 6.011, 1.417], [6.011, 10.018, 1.417], [6.011, 2.004, 1.417], [2.004, 8.014, 2.834], [2.004, 12.022, 2.834], [2.004, 4.007, 2.834], [6.011, 8.014, 2.834], [6.011, 12.022, 2.834], [6.011, 4.007, 2.834], [4.007, 4.007, 4.25], [4.007, 8.014, 4.25], [4.007, 0.0, 4.25], [0.0, 4.007, 4.25], [0.0, 8.014, 4.25], [0.0, 0.0, 4.25], [4.018, 6.002, 5.658], [4.013, 10.021, 5.68], [4.031, 2.005, 5.678], [0.008, 5.997, 5.69], [-0.005, 10.02, 5.643], [-0.007, 2.017, 5.695], [1.986, 10.103, 7.061], [6.04, 10.05, 7.064], [2.038, 5.97, 7.076], [6.005, 5.889, 7.086], [2.035, 1.944, 7.087], [6.017, 2.089, 7.143], [1.976, 8.006, 8.416], [6.047, 8.002, 8.429], [1.759, 0.017, 8.5], [6.026, -0.009, 8.553], [2.051, 3.995, 8.572], [5.753, 4.014, 8.618], [3.857, 11.995, 9.515], [7.9, 3.98, 9.551], [4.016, 8.167, 9.684], [7.98, 8.006, 9.89], [7.039, 11.842, 10.837], [0.526, 10.02, 10.98], [2.919, 4.044, 10.936], [3.871, 1.722, 11.276], [3.854, 6.378, 11.283], [7.928, 2.131, 11.299], [0.026, 5.87, 11.335], [4.12, 10.082, 11.374], [2.875, 1.128, 12.98], [2.886, 7.05, 12.987], [6.868, 5.619, 12.992], [2.888, 10.097, 12.993], [6.872, 2.576, 12.991], [6.954, 11.624, 13.143], [2.932, 4.094, 13.16], [6.979, 8.607, 13.172], [0.63, 10.082, 13.483], [4.716, 11.579, 13.517], [0.687, 4.115, 13.519], [4.717, 8.641, 13.534], [0.645, 1.098, 13.542], [0.646, 7.088, 13.546], [4.656, 2.593, 13.548], [4.661, 5.595, 13.55], [6.355, 4.096, 13.567], [2.36, 11.623, 13.571], [2.371, 8.574, 13.584], [6.367, 7.121, 13.638], [6.414, 10.108, 13.666], [6.364, 1.088, 13.683], [2.36, 2.598, 13.709], [2.374, 5.588, 13.727], [1.297, 11.604, 15.018], [1.301, 8.604, 15.026], [5.305, 4.096, 15.037], [5.286, 7.097, 15.048], [5.293, 10.109, 15.052], [5.278, 1.098, 15.055], [1.264, 2.588, 15.06], [1.266, 5.604, 15.064], [3.011, 10.105, 15.386], [3.009, 1.089, 15.396], [7.011, 2.594, 15.399], [7.01, 5.598, 15.401], [3.015, 7.101, 15.399], [7.02, 11.614, 15.408], [3.006, 4.093, 15.417], [7.021, 8.603, 15.43], [0.73, 10.105, 15.706], [4.716, 11.61, 15.7], [0.702, 4.096, 15.704], [4.722, 8.605, 15.705], [0.715, 1.082, 15.715], [0.713, 7.108, 15.717], [4.727, 5.595, 15.72], [4.722, 2.598, 15.721], [7.599, 1.09, 17.017], [3.592, 11.609, 17.01], [7.595, 4.096, 17.014], [3.592, 2.592, 17.023], [7.6, 7.102, 17.021], [3.593, 5.598, 17.02], [7.611, 10.109, 17.018], [3.593, 8.606, 17.009], [5.32, 4.095, 17.353], [1.312, 2.592, 17.353], [5.322, 7.101, 17.35], [1.312, 5.598, 17.353], [5.321, 10.109, 17.349], [1.32, 8.607, 17.348], [5.319, 1.09, 17.352], [1.317, 11.608, 17.347], [7.036, 2.592, 17.662], [3.031, 1.089, 17.662], [7.037, 5.598, 17.662], [3.031, 4.095, 17.673], [7.042, 8.607, 17.67], [3.032, 7.103, 17.659], [7.04, 11.61, 17.669], [3.033, 10.108, 17.657], [5.908, 2.591, 18.973], [1.906, 1.091, 18.974], [5.909, 5.598, 18.97], [1.9, 4.096, 18.972], [5.91, 8.607, 18.97], [1.902, 7.102, 18.966], [5.908, 11.611, 18.972], [1.906, 10.108, 18.968], [3.625, 5.598, 19.294], [7.632, 4.094, 19.295], [3.627, 8.605, 19.292], [7.633, 7.102, 19.295], [3.626, 11.61, 19.299], [7.634, 10.108, 19.296], [3.625, 2.592, 19.301], [7.634, 1.089, 19.296], [5.347, 4.094, 19.623], [1.344, 2.591, 19.624], [5.349, 7.102, 19.618], [1.339, 5.599, 19.62], [5.346, 10.108, 19.623], [1.342, 8.605, 19.618], [5.343, 1.09, 19.63], [1.346, 11.61, 19.621], [4.215, 4.092, 20.928], [0.212, 2.593, 20.923], [4.216, 7.103, 20.915], [0.209, 5.602, 20.926], [4.216, 10.112, 20.931], [0.211, 8.602, 20.925], [4.22, 1.09, 20.955], [0.213, 11.61, 20.919], [1.927, 7.101, 21.234], [5.936, 5.6, 21.243], [1.934, 10.107, 21.241], [5.937, 8.603, 21.242], [1.937, 1.09, 21.259], [5.936, 11.61, 21.243], [1.931, 4.096, 21.242], [5.937, 2.591, 21.245], [3.654, 5.6, 21.563], [7.665, 4.098, 21.57], [3.657, 8.605, 21.566], [7.659, 7.102, 21.581], [3.657, 11.612, 21.597], [7.668, 10.104, 21.568], [3.656, 2.59, 21.596], [7.661, 1.09, 21.566]]}, "structure_relaxed_in_r2scan": {"lattice_angstrom": [[8.015, 0.0, 0.0], [0.0, 12.022, 0.0], [-1.077, -4.941, 38.547]], "species": ["B", "B", "B", "B", "B", "B", "B", "B", "V", "V", "V", "V", "V", "V", "V", "V", "B", "B", "B", "B", "B", "B", "B", "B", "B", "B", "B", "B", "B", "B", "B", "B", "V", "V", "V", "V", "V", "V", "V", "V", "B", "B", "B", "B", "B", "B", "B", "Se", "Se", "Se", "Se", "Se", "Se", "Zn", "Zn", "Zn", "Zn", "Zn", "Se", "Se", "Se", "Se", "Se", "Se", "Zn", "Zn", "Zn", "Zn", "Zn", "Zn", "Se", "Se", "Se", "Se", "Se", "Se", "Zn", "Zn", "Zn", "Zn", "Zn", "Zn", "Se", "Se", "Se", "Se", "Se", "Se", "Zn", "Zn", "Zn", "Zn", "Zn", "Zn", "Se", "Se", "Se", "Se", "Se", "Se", "Zn", "Zn", "Zn", "Zn", "Zn", "Zn", "Se", "Se", "Se", "Se", "Se", "Se", "Zn", "Zn", "Zn", "Zn", "Zn", "Zn", "Se", "Se", "Se", "Se", "Se", "Se", "Zn", "Zn", "Zn", "Zn", "Zn", "Zn", "Se", "Se", "Se", "Se", "Se", "Se", "Zn", "Zn", "Zn", "Zn", "Zn", "Se", "Zn", "Se", "Se", "Se", "Se", "Se", "B", "B", "B", "B", "B", "B", "B", "B", "V", "V", "V", "V", "V", "V", "V", "V", "B", "B", "B", "B", "B", "B", "B", "B", "B", "B", "B", "B", "B", "B", "B", "B", "V", "V", "V", "V", "V", "V", "V", "V", "B", "B", "B", "B", "B", "B", "B", "B", "B", "B", "B", "B", "B", "B", "B", "B", "V", "V", "V", "V", "V", "V", "V", "V", "B", "B", "B", "B", "B", "B", "B", "B", "B", "B", "B", "B", "B", "B", "B", "B", "V", "V", "V", "V", "V", "V", "V", "V", "B", "B", "B", "B", "B", "B", "B", "B", "B", "B", "B", "B", "B", "B", "B", "B", "V", "V", "V", "V", "V", "V", "V", "V", "B", "B", "B", "B", "B", "B", "B", "B"], "cartesian_positions_angstrom": [[3.596, 10.542, -15.67], [7.606, 3.026, -15.671], [3.595, 1.516, -15.667], [7.605, 9.03, -15.668], [7.612, 6.031, -15.655], [7.607, 12.039, -15.63], [3.606, 7.535, -15.618], [3.607, 4.526, -15.615], [1.315, 4.52, -15.367], [1.319, 7.543, -15.372], [5.308, 12.041, -15.363], [5.312, 9.031, -15.345], [1.306, 10.547, -15.337], [5.315, 3.03, -15.323], [1.306, 1.512, -15.337], [5.322, 6.035, -15.218], [3.031, 9.053, -14.994], [3.004, 12.04, -15.004], [3.035, 3.008, -14.983], [7.038, 4.54, -14.981], [7.036, 10.525, -14.985], [7.036, 1.534, -14.986], [7.038, 7.516, -14.976], [3.057, 6.031, -14.934], [5.933, 7.563, -13.645], [5.956, 4.497, -13.639], [1.924, 3.034, -13.619], [5.931, 1.515, -13.614], [1.933, 9.024, -13.615], [5.929, 10.553, -13.606], [1.923, 6.023, -13.573], [1.977, 12.045, -13.536], [7.667, 3.038, -13.496], [7.655, 9.023, -13.5], [3.654, 1.504, -13.492], [3.659, 10.561, -13.49], [7.753, 6.031, -13.448], [7.636, 12.044, -13.384], [3.6, 7.588, -13.363], [3.59, 4.468, -13.361], [1.329, 7.536, -13.131], [1.31, 4.517, -13.116], [5.326, 12.048, -13.111], [5.422, 9.03, -13.03], [1.421, 10.531, -13.011], [1.422, 1.53, -12.976], [5.453, 3.04, -12.954], [0.097, 1.74, -11.417], [4.148, 2.78, -11.431], [3.941, 6.028, -11.388], [0.117, 10.316, -11.394], [4.106, 9.41, -11.311], [7.854, 6.447, -11.008], [1.94, 5.98, -9.95], [1.956, 2.038, -9.814], [2.017, 9.944, -9.819], [5.887, 5.848, -9.798], [5.849, 9.978, -9.587], [6.034, 0.111, -8.676], [5.984, 3.822, -8.569], [2.112, -0.013, -8.537], [1.988, 4.021, -8.475], [2.005, 7.977, -8.43], [5.97, 7.925, -8.384], [7.953, 12.015, -7.171], [7.89, 4.001, -7.118], [4.093, 3.99, -7.112], [4.175, 12.042, -7.113], [8.002, 8.0, -7.014], [3.986, 8.026, -6.974], [4.01, 1.997, -5.666], [3.998, 5.981, -5.649], [4.01, 10.061, -5.651], [0.003, 1.98, -5.695], [0.002, 5.979, -5.651], [0.004, 10.043, -5.681], [6.011, 10.018, -4.25], [6.011, 2.004, -4.25], [6.011, 6.011, -4.25], [2.004, 10.018, -4.25], [2.004, 2.004, -4.25], [2.004, 6.011, -4.25], [6.011, 12.022, -2.834], [6.011, 4.007, -2.834], [6.011, 8.014, -2.834], [2.004, 12.022, -2.834], [2.004, 4.007, -2.834], [2.004, 8.014, -2.834], [0.0, 8.014, -1.417], [0.0, 0.0, -1.417], [0.0, 4.007, -1.417], [4.007, 8.014, -1.417], [4.007, 0.0, -1.417], [4.007, 4.007, -1.417], [0.0, 10.018, 0.0], [0.0, 2.004, 0.0], [0.0, 6.011, 0.0], [4.007, 10.018, 0.0], [4.007, 2.004, 0.0], [4.007, 6.011, 0.0], [2.004, 6.011, 1.417], [2.004, 10.018, 1.417], [2.004, 2.004, 1.417], [6.011, 6.011, 1.417], [6.011, 10.018, 1.417], [6.011, 2.004, 1.417], [2.004, 8.014, 2.834], [2.004, 12.022, 2.834], [2.004, 4.007, 2.834], [6.011, 8.014, 2.834], [6.011, 12.022, 2.834], [6.011, 4.007, 2.834], [4.007, 4.007, 4.25], [4.007, 8.014, 4.25], [4.007, 0.0, 4.25], [0.0, 4.007, 4.25], [0.0, 8.014, 4.25], [0.0, 0.0, 4.25], [4.01, 6.002, 5.651], [4.003, 10.02, 5.674], [4.02, 2.008, 5.665], [-0.006, 5.998, 5.683], [-0.01, 10.02, 5.635], [-0.021, 2.018, 5.684], [1.977, 10.105, 7.062], [6.03, 10.043, 7.054], [2.024, 5.972, 7.066], [5.994, 5.883, 7.086], [2.021, 1.949, 7.067], [6.0, 2.098, 7.132], [1.957, 8.008, 8.406], [6.027, 7.996, 8.424], [1.738, 0.027, 8.476], [5.988, -0.002, 8.524], [2.026, 3.994, 8.55], [5.726, 4.013, 8.613], [3.822, 11.988, 9.521], [7.873, 3.986, 9.536], [3.994, 8.165, 9.679], [7.955, 8.037, 9.892], [7.071, 11.872, 10.755], [0.528, 10.052, 10.948], [2.897, 4.043, 10.92], [3.848, 1.733, 11.266], [3.817, 6.365, 11.266], [7.938, 2.145, 11.305], [0.054, 5.849, 11.348], [4.165, 10.088, 11.382], [2.895, 1.126, 12.982], [2.906, 7.048, 12.988], [6.882, 5.614, 12.987], [2.91, 10.097, 13.0], [6.884, 2.576, 12.994], [6.97, 11.616, 13.156], [2.95, 4.092, 13.172], [6.996, 8.603, 13.19], [0.638, 10.08, 13.496], [4.726, 11.583, 13.541], [0.698, 4.113, 13.526], [4.722, 8.63, 13.555], [0.66, 1.099, 13.561], [0.656, 7.089, 13.563], [4.669, 2.589, 13.562], [4.677, 5.599, 13.56], [6.356, 4.095, 13.556], [2.368, 11.623, 13.567], [2.371, 8.572, 13.569], [6.372, 7.112, 13.627], [6.42, 10.104, 13.67], [6.377, 1.091, 13.678], [2.376, 2.592, 13.713], [2.39, 5.592, 13.736], [1.304, 11.6, 15.015], [1.309, 8.604, 15.022], [5.318, 4.093, 15.036], [5.3, 7.093, 15.051], [5.298, 10.105, 15.053], [5.294, 1.096, 15.062], [1.278, 2.584, 15.066], [1.272, 5.605, 15.065], [3.012, 10.1, 15.388], [3.024, 1.082, 15.391], [7.021, 2.592, 15.392], [7.012, 5.594, 15.403], [3.025, 7.105, 15.4], [7.033, 11.622, 15.412], [3.026, 4.093, 15.41], [7.035, 8.591, 15.438], [0.734, 10.103, 15.712], [4.728, 11.606, 15.712], [0.708, 4.095, 15.707], [4.734, 8.602, 15.717], [0.728, 1.078, 15.726], [0.724, 7.109, 15.727], [4.736, 5.594, 15.729], [4.731, 2.596, 15.731], [7.605, 1.091, 17.02], [3.595, 11.608, 17.012], [7.598, 4.094, 17.014], [3.598, 2.587, 17.026], [7.607, 7.095, 17.025], [3.599, 5.598, 17.022], [7.614, 10.107, 17.024], [3.597, 8.604, 17.012], [5.323, 4.093, 17.379], [1.324, 2.584, 17.363], [5.33, 7.096, 17.364], [1.324, 5.599, 17.363], [5.334, 10.107, 17.362], [1.326, 8.607, 17.365], [5.332, 1.092, 17.369], [1.322, 11.603, 17.364], [7.041, 2.593, 17.67], [3.036, 1.085, 17.669], [7.041, 5.593, 17.668], [3.035, 4.092, 17.679], [7.044, 8.603, 17.673], [3.039, 7.102, 17.667], [7.045, 11.608, 17.676], [3.033, 10.106, 17.664], [5.908, 2.59, 18.978], [1.907, 1.087, 18.981], [5.907, 5.594, 18.974], [1.902, 4.094, 18.981], [5.91, 8.604, 18.977], [1.906, 7.101, 18.973], [5.91, 11.609, 18.98], [1.9, 10.104, 18.973], [3.63, 5.597, 19.302], [7.638, 4.087, 19.303], [3.637, 8.603, 19.297], [7.629, 7.099, 19.31], [3.632, 11.608, 19.308], [7.636, 10.108, 19.312], [3.624, 2.588, 19.317], [7.637, 1.09, 19.306], [5.348, 4.093, 19.637], [1.346, 2.588, 19.637], [5.348, 7.1, 19.63], [1.347, 5.598, 19.638], [5.352, 10.107, 19.641], [1.344, 8.602, 19.634], [5.352, 1.088, 19.648], [1.342, 11.608, 19.632], [4.219, 4.089, 20.947], [0.219, 2.591, 20.942], [4.217, 7.101, 20.936], [0.211, 5.602, 20.944], [4.218, 10.11, 20.946], [0.212, 8.596, 20.943], [4.225, 1.088, 20.971], [0.216, 11.608, 20.94], [1.924, 7.099, 21.222], [5.93, 5.594, 21.253], [1.927, 10.107, 21.253], [5.93, 8.607, 21.256], [1.934, 1.086, 21.27], [5.94, 11.61, 21.238], [1.927, 4.095, 21.251], [5.944, 2.587, 21.24], [3.65, 5.597, 21.579], [7.664, 4.099, 21.586], [3.65, 8.607, 21.581], [7.662, 7.099, 21.602], [3.659, 11.608, 21.619], [7.664, 10.098, 21.586], [3.659, 2.588, 21.617], [7.662, 1.089, 21.583]]}}, {"contact_face": "(0001)", "contact_strains_percent": [5.5, -1.5], "area_angstrom2": 96.3, "formula": "B96Se56V60Zn47", "electron_barrier_eV": 1.14, "hole_barrier_eV": 1.15, "interface_energy_J_per_m2": 1.39, "rough_electron_barriers_at_the_semiconductors_upper_and_lower_faces_from_the_field_in_its_middle_eV": [1.36, 0.91], "k_mesh": [4, 4, 1], "largest_force_eV_per_angstrom": 0.096, "relaxation_settled": true, "thickest_mixed_layer_angstrom": 0.0, "contact_atoms": 156, "contact_atoms_over_3.6_angstrom_from_the_semiconductors": 94, "structure_from_the_learned_potential": {"lattice_angstrom": [[4.007, 8.015, 0.0], [-8.015, 8.015, 0.0], [1.009, 0.65, 38.205]], "species": ["V", "V", "V", "V", "V", "V", "V", "V", "V", "V", "V", "V", "B", "B", "B", "B", "B", "B", "B", "B", "B", "B", "B", "B", "B", "B", "B", "B", "B", "B", "B", "B", "B", "B", "B", "B", "V", "V", "V", "V", "V", "V", "V", "V", "V", "V", "V", "V", "Se", "Se", "Se", "Se", "Se", "Se", "Se", "Zn", "Zn", "Zn", "Zn", "Zn", "Zn", "Se", "Se", "Se", "Se", "Se", "Se", "Zn", "Zn", "Zn", "Zn", "Zn", "Zn", "Se", "Se", "Se", "Se", "Se", "Se", "Zn", "Zn", "Zn", "Zn", "Zn", "Zn", "Se", "Se", "Se", "Se", "Se", "Se", "Zn", "Zn", "Zn", "Zn", "Zn", "Zn", "Se", "Se", "Se", "Se", "Se", "Se", "Zn", "Zn", "Zn", "Zn", "Zn", "Zn", "Se", "Se", "Se", "Se", "Se", "Se", "Zn", "Zn", "Zn", "Zn", "Zn", "Zn", "Se", "Se", "Se", "Se", "Se", "Se", "Zn", "Zn", "Zn", "Zn", "Zn", "Zn", "Se", "Se", "Se", "Se", "Se", "Se", "Zn", "Zn", "Zn", "Zn", "Zn", "Se", "Se", "Se", "Se", "Se", "Se", "Se", "V", "V", "V", "V", "V", "V", "V", "V", "V", "V", "V", "V", "B", "B", "B", "B", "B", "B", "B", "B", "B", "B", "B", "B", "B", "B", "B", "B", "B", "B", "B", "B", "B", "B", "B", "B", "V", "V", "V", "V", "V", "V", "V", "V", "V", "V", "V", "V", "B", "B", "B", "B", "B", "B", "B", "B", "B", "B", "B", "B", "B", "B", "B", "B", "B", "B", "B", "B", "B", "B", "B", "B", "V", "V", "V", "V", "V", "V", "V", "V", "V", "V", "V", "V", "B", "B", "B", "B", "B", "B", "B", "B", "B", "B", "B", "B", "B", "B", "B", "B", "B", "B", "B", "B", "B", "B", "B", "B"], "cartesian_positions_angstrom": [[-0.52, 1.809, -16.074], [-6.862, 7.148, -16.067], [2.158, 7.145, -16.064], [-3.857, 7.157, -16.059], [-5.526, 9.822, -16.055], [-0.848, 7.152, -16.059], [-2.191, 4.49, -16.056], [0.819, 4.476, -16.054], [-1.182, 12.494, -16.052], [0.486, 9.826, -16.055], [-4.189, 12.489, -16.048], [-2.52, 9.823, -16.048], [-4.291, 14.264, -14.564], [0.916, 2.692, -14.557], [0.602, 8.036, -14.561], [2.054, 8.927, -14.556], [-3.753, 5.387, -14.537], [-5.427, 8.049, -14.53], [3.595, 8.037, -14.531], [-6.978, 8.932, -14.527], [-0.749, 5.372, -14.533], [-4.085, 10.704, -14.531], [-1.072, 10.706, -14.534], [-2.092, 2.712, -14.529], [-0.633, 3.598, -14.524], [0.378, 11.621, -14.521], [-3.968, 8.941, -14.517], [-5.308, 6.278, -14.513], [0.733, 6.255, -14.514], [-0.94, 8.937, -14.511], [-2.297, 6.284, -14.508], [-5.629, 11.602, -14.504], [-2.409, 8.049, -14.504], [-2.625, 11.604, -14.5], [-2.745, 13.373, -14.491], [2.259, 5.35, -14.484], [-0.543, 1.84, -13.208], [-6.899, 7.146, -13.195], [2.204, 7.151, -13.168], [-3.892, 7.177, -13.16], [-0.779, 7.128, -13.158], [-1.124, 12.473, -13.153], [0.764, 4.42, -13.138], [-5.558, 9.845, -13.132], [-4.182, 12.49, -13.128], [0.536, 9.808, -13.13], [-2.205, 4.547, -13.119], [-2.52, 9.834, -13.118], [-0.953, 10.715, -11.416], [0.774, 8.064, -11.424], [-0.653, 5.388, -11.379], [0.765, 2.563, -11.354], [-4.064, 10.704, -11.33], [-4.176, 14.185, -11.279], [-3.998, 5.626, -11.257], [-2.284, 7.81, -11.112], [-5.569, 8.307, -11.077], [-2.028, 2.874, -10.941], [-2.044, 13.919, -9.732], [-2.321, 10.188, -9.375], [2.276, 6.072, -9.154], [-2.048, 3.948, -8.684], [-2.007, 7.972, -8.657], [-5.951, 8.065, -8.641], [2.011, 3.879, -8.511], [2.089, 8.269, -8.48], [-2.106, 12.153, -8.167], [-0.086, 3.975, -7.245], [-3.991, 7.95, -7.149], [0.116, 7.995, -7.094], [-3.846, 3.938, -7.113], [-8.025, 8.094, -7.05], [-4.232, 12.046, -6.894], [0.02, 2.06, -5.664], [-0.023, 5.977, -5.731], [-0.015, 9.989, -5.67], [-3.986, 5.983, -5.704], [-4.012, 9.948, -5.675], [-4.007, 14.098, -5.63], [-6.011, 6.011, -4.25], [-6.011, 10.018, -4.25], [2.004, 6.011, -4.25], [-2.004, 2.004, -4.25], [-2.004, 6.011, -4.25], [-2.004, 10.018, -4.25], [-6.011, 8.014, -2.834], [-6.011, 12.022, -2.834], [2.004, 8.014, -2.834], [-2.004, 4.007, -2.834], [-2.004, 8.014, -2.834], [-2.004, 12.022, -2.834], [-4.007, 4.007, -1.417], [-4.007, 8.014, -1.417], [-4.007, 12.022, -1.417], [0.0, 0.0, -1.417], [0.0, 4.007, -1.417], [0.0, 8.014, -1.417], [-4.007, 6.011, 0.0], [-4.007, 10.018, 0.0], [-4.007, 14.025, 0.0], [0.0, 2.004, 0.0], [0.0, 6.011, 0.0], [0.0, 10.018, 0.0], [-2.004, 2.004, 1.417], [-2.004, 6.011, 1.417], [-2.004, 10.018, 1.417], [-6.011, 6.011, 1.417], [-6.011, 10.018, 1.417], [2.004, 6.011, 1.417], [-2.004, 4.007, 2.834], [-2.004, 8.014, 2.834], [-2.004, 12.022, 2.834], [-6.011, 8.014, 2.834], [-6.011, 12.022, 2.834], [2.004, 8.014, 2.834], [0.0, 0.0, 4.25], [0.0, 4.007, 4.25], [0.0, 8.014, 4.25], [-4.007, 4.007, 4.25], [-4.007, 8.014, 4.25], [-4.007, 12.022, 4.25], [-0.015, 2.017, 5.668], [0.075, 5.989, 5.684], [-0.045, 10.015, 5.65], [-4.075, 6.013, 5.626], [-3.971, 10.038, 5.689], [-3.992, 14.001, 5.7], [-2.024, 5.892, 6.9], [-5.995, 9.944, 7.042], [1.948, 9.988, 7.073], [-1.97, 10.17, 7.178], [2.071, 6.092, 7.172], [-1.993, 13.98, 7.198], [-1.866, 7.948, 8.326], [-2.472, 4.037, 8.377], [-6.079, 8.025, 8.468], [2.263, 8.056, 8.568], [-2.272, 12.056, 8.676], [-6.059, 11.895, 8.695], [-0.324, 3.893, 9.115], [-3.953, 8.042, 9.391], [0.165, 8.001, 9.566], [-1.724, 12.177, 11.031], [-5.895, 11.477, 11.155], [0.215, 6.155, 11.429], [-3.246, 9.731, 11.425], [-4.502, 13.906, 11.454], [0.059, 9.636, 11.459], [-4.336, 6.697, 11.466], [-7.231, 8.735, 11.506], [-1.059, 3.311, 11.523], [-1.548, 10.459, 13.193], [1.848, 5.185, 13.208], [3.288, 7.728, 13.227], [-2.976, 7.859, 13.237], [0.511, 2.446, 13.234], [0.148, 7.833, 13.244], [-1.103, 5.081, 13.238], [1.488, 10.471, 13.262], [-5.83, 7.777, 13.277], [-4.27, 5.151, 13.295], [-3.177, 13.132, 13.314], [-4.524, 10.477, 13.325], [-1.299, 6.927, 14.569], [-2.739, 6.005, 14.572], [1.61, 8.685, 14.579], [1.724, 6.928, 14.595], [-1.419, 8.688, 14.596], [-2.628, 4.241, 14.591], [-0.944, 1.57, 14.6], [-0.075, 11.351, 14.612], [0.39, 4.255, 14.618], [-6.09, 11.376, 14.629], [0.267, 6.026, 14.635], [-4.623, 12.26, 14.64], [-3.271, 14.918, 14.64], [-3.089, 11.356, 14.646], [0.035, 9.589, 14.647], [-4.424, 8.692, 14.65], [-5.956, 9.583, 14.646], [-4.745, 14.032, 14.651], [-2.959, 9.587, 14.654], [-1.063, 3.345, 14.651], [-7.416, 8.688, 14.653], [-1.621, 12.232, 14.657], [-5.746, 6.004, 14.66], [-4.283, 6.9, 14.672], [0.154, 7.804, 16.15], [-1.176, 5.13, 16.153], [3.164, 7.801, 16.157], [-2.846, 7.797, 16.16], [1.491, 10.473, 16.158], [0.49, 2.46, 16.16], [1.824, 5.138, 16.161], [-1.511, 10.465, 16.164], [-4.179, 5.122, 16.17], [-5.852, 7.798, 16.178], [-3.183, 13.139, 16.186], [-4.519, 10.473, 16.187], [-3.077, 11.358, 17.66], [-1.407, 8.685, 17.647], [0.26, 6.019, 17.644], [-6.085, 11.361, 17.65], [-4.412, 8.686, 17.656], [-2.741, 6.015, 17.645], [-1.075, 3.346, 17.645], [-7.42, 8.688, 17.651], [-5.747, 6.014, 17.66], [-0.07, 11.357, 17.65], [1.597, 8.688, 17.638], [-4.749, 14.032, 17.653], [-2.953, 9.583, 17.655], [-1.284, 6.914, 17.639], [0.384, 4.245, 17.646], [-5.96, 9.585, 17.658], [-4.287, 6.911, 17.654], [-2.619, 4.241, 17.644], [-0.952, 1.571, 17.643], [-3.288, 14.927, 17.655], [-1.616, 12.254, 17.657], [0.052, 9.583, 17.648], [1.719, 6.916, 17.643], [-4.625, 12.257, 17.659], [-4.517, 10.472, 19.165], [-2.846, 7.8, 19.155], [-1.178, 5.131, 19.154], [0.49, 2.459, 19.15], [-5.853, 7.799, 19.156], [-4.182, 5.128, 19.161], [1.493, 10.473, 19.156], [3.162, 7.8, 19.152], [-3.182, 13.143, 19.166], [-1.511, 10.471, 19.158], [0.158, 7.801, 19.152], [1.826, 5.13, 19.154], [-3.077, 11.359, 20.665], [-1.406, 8.689, 20.664], [0.262, 6.018, 20.66], [-6.083, 11.36, 20.656], [-4.412, 8.688, 20.661], [-2.744, 6.019, 20.661], [-1.074, 3.348, 20.657], [-7.418, 8.687, 20.655], [-5.748, 6.015, 20.666], [-0.072, 11.361, 20.662], [1.598, 8.687, 20.654], [-4.747, 14.028, 20.664], [-2.953, 9.585, 20.664], [-1.284, 6.916, 20.661], [0.385, 4.244, 20.66], [-5.96, 9.584, 20.66], [-4.289, 6.914, 20.664], [-2.62, 4.245, 20.661], [-0.95, 1.57, 20.654], [-3.287, 14.925, 20.659], [-1.617, 12.257, 20.668], [0.053, 9.586, 20.662], [1.722, 6.913, 20.66], [-4.623, 12.256, 20.666]]}, "structure_relaxed_in_r2scan": {"lattice_angstrom": [[4.007, 8.015, 0.0], [-8.015, 8.015, 0.0], [1.005, 0.652, 38.176]], "species": ["V", "V", "V", "V", "V", "V", "V", "V", "V", "V", "V", "V", "B", "B", "B", "B", "B", "B", "B", "B", "B", "B", "B", "B", "B", "B", "B", "B", "B", "B", "B", "B", "B", "B", "B", "B", "V", "V", "V", "V", "V", "V", "V", "V", "V", "V", "V", "V", "Se", "Se", "Se", "Se", "Se", "Se", "Se", "Zn", "Zn", "Zn", "Zn", "Zn", "Zn", "Se", "Se", "Se", "Se", "Se", "Se", "Zn", "Zn", "Zn", "Zn", "Zn", "Zn", "Se", "Se", "Se", "Se", "Se", "Se", "Zn", "Zn", "Zn", "Zn", "Zn", "Zn", "Se", "Se", "Se", "Se", "Se", "Se", "Zn", "Zn", "Zn", "Zn", "Zn", "Zn", "Se", "Se", "Se", "Se", "Se", "Se", "Zn", "Zn", "Zn", "Zn", "Zn", "Zn", "Se", "Se", "Se", "Se", "Se", "Se", "Zn", "Zn", "Zn", "Zn", "Zn", "Zn", "Se", "Se", "Se", "Se", "Se", "Se", "Zn", "Zn", "Zn", "Zn", "Zn", "Zn", "Se", "Se", "Se", "Se", "Se", "Se", "Zn", "Zn", "Zn", "Zn", "Zn", "Se", "Se", "Se", "Se", "Se", "Se", "Se", "V", "V", "V", "V", "V", "V", "V", "V", "V", "V", "V", "V", "B", "B", "B", "B", "B", "B", "B", "B", "B", "B", "B", "B", "B", "B", "B", "B", "B", "B", "B", "B", "B", "B", "B", "B", "V", "V", "V", "V", "V", "V", "V", "V", "V", "V", "V", "V", "B", "B", "B", "B", "B", "B", "B", "B", "B", "B", "B", "B", "B", "B", "B", "B", "B", "B", "B", "B", "B", "B", "B", "B", "V", "V", "V", "V", "V", "V", "V", "V", "V", "V", "V", "V", "B", "B", "B", "B", "B", "B", "B", "B", "B", "B", "B", "B", "B", "B", "B", "B", "B", "B", "B", "B", "B", "B", "B", "B"], "cartesian_positions_angstrom": [[-0.518, 1.808, -16.066], [-6.852, 7.142, -16.067], [2.162, 7.133, -16.064], [-3.85, 7.155, -16.057], [-5.526, 9.818, -16.057], [-0.844, 7.147, -16.062], [-2.187, 4.478, -16.049], [0.83, 4.471, -16.038], [-1.192, 12.498, -16.046], [0.483, 9.834, -16.051], [-4.186, 12.479, -16.032], [-2.511, 9.814, -16.038], [-4.291, 14.26, -14.575], [0.921, 2.691, -14.574], [0.605, 8.033, -14.575], [2.055, 8.921, -14.552], [-3.746, 5.386, -14.546], [-5.416, 8.046, -14.513], [3.603, 8.028, -14.526], [-6.968, 8.925, -14.533], [-0.74, 5.369, -14.556], [-4.077, 10.7, -14.544], [-1.071, 10.707, -14.553], [-2.087, 2.711, -14.512], [-0.632, 3.596, -14.52], [0.378, 11.624, -14.518], [-3.96, 8.935, -14.496], [-5.303, 6.27, -14.527], [0.732, 6.255, -14.521], [-0.935, 8.933, -14.511], [-2.287, 6.281, -14.517], [-5.623, 11.597, -14.506], [-2.402, 8.047, -14.488], [-2.625, 11.606, -14.502], [-2.743, 13.376, -14.486], [2.263, 5.347, -14.472], [-0.511, 1.823, -13.23], [-6.888, 7.138, -13.209], [2.192, 7.147, -13.169], [-3.879, 7.149, -13.171], [-0.759, 7.114, -13.154], [-1.123, 12.476, -13.158], [0.757, 4.424, -13.133], [-5.568, 9.873, -13.122], [-4.176, 12.486, -13.116], [0.517, 9.797, -13.133], [-2.192, 4.571, -13.132], [-2.508, 9.864, -13.109], [-0.928, 10.726, -11.417], [0.78, 8.079, -11.432], [-0.661, 5.38, -11.377], [0.748, 2.552, -11.352], [-4.064, 10.716, -11.334], [-4.193, 14.217, -11.288], [-4.024, 5.658, -11.23], [-2.285, 7.769, -11.107], [-5.602, 8.327, -11.086], [-2.012, 2.878, -10.914], [-2.064, 13.934, -9.732], [-2.324, 10.184, -9.407], [2.273, 6.064, -9.172], [-2.047, 3.943, -8.665], [-2.009, 7.974, -8.645], [-5.973, 8.083, -8.645], [2.009, 3.872, -8.503], [2.084, 8.262, -8.478], [-2.11, 12.149, -8.177], [-0.08, 3.98, -7.237], [-4.003, 7.945, -7.162], [0.12, 7.997, -7.084], [-3.856, 3.94, -7.105], [-8.032, 8.092, -7.042], [-4.235, 12.039, -6.888], [0.019, 2.059, -5.656], [-0.022, 5.978, -5.721], [-0.014, 9.988, -5.662], [-3.99, 5.984, -5.699], [-4.013, 9.941, -5.671], [-4.006, 14.098, -5.627], [-6.011, 6.011, -4.25], [-6.011, 10.018, -4.25], [2.004, 6.011, -4.25], [-2.004, 2.004, -4.25], [-2.004, 6.011, -4.25], [-2.004, 10.018, -4.25], [-6.011, 8.014, -2.834], [-6.011, 12.022, -2.834], [2.004, 8.014, -2.834], [-2.004, 4.007, -2.834], [-2.004, 8.014, -2.834], [-2.004, 12.022, -2.834], [-4.007, 4.007, -1.417], [-4.007, 8.014, -1.417], [-4.007, 12.022, -1.417], [0.0, 0.0, -1.417], [0.0, 4.007, -1.417], [0.0, 8.014, -1.417], [-4.007, 6.011, 0.0], [-4.007, 10.018, 0.0], [-4.007, 14.025, 0.0], [0.0, 2.004, 0.0], [0.0, 6.011, 0.0], [0.0, 10.018, 0.0], [-2.004, 2.004, 1.417], [-2.004, 6.011, 1.417], [-2.004, 10.018, 1.417], [-6.011, 6.011, 1.417], [-6.011, 10.018, 1.417], [2.004, 6.011, 1.417], [-2.004, 4.007, 2.834], [-2.004, 8.014, 2.834], [-2.004, 12.022, 2.834], [-6.011, 8.014, 2.834], [-6.011, 12.022, 2.834], [2.004, 8.014, 2.834], [0.0, 0.0, 4.25], [0.0, 4.007, 4.25], [0.0, 8.014, 4.25], [-4.007, 4.007, 4.25], [-4.007, 8.014, 4.25], [-4.007, 12.022, 4.25], [-0.013, 2.014, 5.662], [0.082, 5.99, 5.677], [-0.046, 10.017, 5.642], [-4.074, 6.015, 5.62], [-3.971, 10.04, 5.686], [-3.987, 14.006, 5.696], [-2.017, 5.888, 6.894], [-5.997, 9.945, 7.045], [1.946, 9.984, 7.065], [-1.971, 10.182, 7.178], [2.072, 6.108, 7.168], [-1.988, 13.984, 7.203], [-1.858, 7.957, 8.316], [-2.483, 4.033, 8.36], [-6.08, 8.026, 8.478], [2.27, 8.066, 8.564], [-2.27, 12.066, 8.686], [-6.065, 11.902, 8.693], [-0.335, 3.876, 9.1], [-3.944, 8.044, 9.388], [0.17, 7.981, 9.573], [-1.74, 12.185, 11.052], [-5.822, 11.46, 11.154], [0.199, 6.172, 11.452], [-3.248, 9.74, 11.425], [-4.483, 13.878, 11.452], [0.079, 9.621, 11.485], [-4.263, 6.67, 11.461], [-7.244, 8.735, 11.509], [-1.074, 3.333, 11.536], [-1.551, 10.433, 13.191], [1.859, 5.202, 13.21], [3.308, 7.711, 13.226], [-2.978, 7.869, 13.239], [0.486, 2.434, 13.232], [0.144, 7.828, 13.243], [-1.099, 5.078, 13.258], [1.484, 10.491, 13.273], [-5.844, 7.77, 13.274], [-4.265, 5.163, 13.309], [-3.188, 13.141, 13.344], [-4.509, 10.469, 13.341], [-1.294, 6.924, 14.574], [-2.733, 6.008, 14.587], [1.608, 8.689, 14.573], [1.725, 6.928, 14.599], [-1.416, 8.686, 14.603], [-2.63, 4.245, 14.596], [-0.95, 1.57, 14.607], [-0.078, 11.354, 14.606], [0.393, 4.254, 14.618], [-6.088, 11.369, 14.619], [0.27, 6.023, 14.657], [-4.63, 12.26, 14.645], [-3.27, 14.913, 14.654], [-3.088, 11.356, 14.65], [0.037, 9.588, 14.663], [-4.426, 8.693, 14.648], [-5.964, 9.577, 14.651], [-4.746, 14.034, 14.684], [-2.96, 9.583, 14.684], [-1.061, 3.345, 14.677], [-7.421, 8.687, 14.675], [-1.623, 12.23, 14.658], [-5.742, 6.007, 14.671], [-4.281, 6.898, 14.685], [0.156, 7.804, 16.142], [-1.185, 5.138, 16.162], [3.152, 7.809, 16.141], [-2.832, 7.793, 16.15], [1.494, 10.47, 16.166], [0.489, 2.458, 16.164], [1.826, 5.134, 16.167], [-1.517, 10.464, 16.169], [-4.171, 5.116, 16.178], [-5.856, 7.799, 16.168], [-3.178, 13.137, 16.188], [-4.524, 10.47, 16.185], [-3.076, 11.353, 17.652], [-1.406, 8.685, 17.643], [0.261, 6.016, 17.645], [-6.085, 11.359, 17.641], [-4.409, 8.685, 17.65], [-2.738, 6.012, 17.642], [-1.075, 3.348, 17.647], [-7.424, 8.688, 17.647], [-5.744, 6.012, 17.657], [-0.069, 11.357, 17.642], [1.595, 8.687, 17.629], [-4.749, 14.032, 17.656], [-2.954, 9.58, 17.653], [-1.282, 6.914, 17.635], [0.382, 4.244, 17.638], [-5.962, 9.584, 17.655], [-4.284, 6.908, 17.652], [-2.619, 4.24, 17.642], [-0.956, 1.575, 17.636], [-3.291, 14.926, 17.652], [-1.616, 12.254, 17.651], [0.053, 9.582, 17.648], [1.718, 6.915, 17.639], [-4.625, 12.255, 17.662], [-4.52, 10.472, 19.146], [-2.844, 7.802, 19.14], [-1.18, 5.127, 19.149], [0.487, 2.46, 19.145], [-5.851, 7.796, 19.139], [-4.187, 5.127, 19.153], [1.495, 10.472, 19.143], [3.157, 7.801, 19.132], [-3.182, 13.139, 19.152], [-1.512, 10.47, 19.152], [0.158, 7.798, 19.131], [1.828, 5.126, 19.152], [-3.073, 11.356, 20.643], [-1.405, 8.687, 20.652], [0.261, 6.016, 20.643], [-6.082, 11.356, 20.635], [-4.411, 8.686, 20.647], [-2.744, 6.019, 20.644], [-1.076, 3.348, 20.652], [-7.416, 8.682, 20.638], [-5.748, 6.013, 20.655], [-0.073, 11.359, 20.644], [1.596, 8.688, 20.633], [-4.745, 14.025, 20.65], [-2.952, 9.584, 20.646], [-1.283, 6.912, 20.64], [0.386, 4.242, 20.641], [-5.96, 9.581, 20.642], [-4.289, 6.914, 20.642], [-2.622, 4.245, 20.646], [-0.952, 1.569, 20.636], [-3.287, 14.924, 20.632], [-1.618, 12.255, 20.649], [0.052, 9.588, 20.647], [1.719, 6.912, 20.637], [-4.622, 12.252, 20.65]]}}], "notes_on_the_results": {"notes": ["in cells 1, 2 and 3 the two interfaces together are rich in the semiconductor's anions, as the search could choose among a face's endings and add atoms; a real contact with fewer to draw on could have another barrier", "the chemical potentials given are in the middle of the range that the two crystals allow; the search could add or remove atoms at those, as if from a reservoir, and the interface energy includes what that gained; had the two crystals been their only source, with pure elements left over, the same cells would give about 3.1 J/m², or less if those elements reacted in turn", "the calculated gap is 0.2 to 0.4 eV narrower than the measured one"]}, "run_times": ["structure search with the learned potential PET-MAD, 5 runs (195 to 268 atoms): 886 to 1,950 s each on 16 vCPUs (AMD EPYC).", "r²SCAN relaxation in our DFT code (231 atoms): 274 s on 16 vCPUs (AMD EPYC).", "r²SCAN single point in our DFT code (231 atoms): 558 s on 60 vCPUs (AMD EPYC).", "r²SCAN relaxation in our DFT code, 2 runs (259 to 268 atoms): 360 to 415 s each on 60 vCPUs (AMD EPYC).", "r²SCAN single point in our DFT code, 2 runs (259 to 268 atoms): 450 to 677 s each on 60 vCPUs (AMD EPYC)."]}